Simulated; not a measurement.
{"formula": "BiSe2", "space_group": "C2/m", "property": "effective masses", "method": {"name": "r²SCAN+rVV10 without spin–orbit coupling or phonons, as the bare bands' conductivity masses, averaged over each edge's carriers at 300 K", "program": "The DFT code and BoltzTraP2 26.3.1", "known_error": "In our tests on two lead chalcogenides, of whose gaps spin–orbit coupling takes much, masses without it were about four times the measured ones or more."}, "notes": ["A carrier's mass is the harmonic mean over directions.", "The distance to the next band is the least at one k-point, among the states within 0.1 eV of the edge.", "Coordinates of k are in the reciprocal axes of the conventional cell.", "The remaining notes are on the crystal's structure and ground state.", "The ground state's two gaps alone don't show whether spin–orbit coupling has inverted the bands.", "Without spin–orbit coupling, the gap in r²SCAN+rVV10 of a compound of Pb, Bi or Po can be far wider than the real one, as it is in PbTe and Bi₂Te₃.", "With spin–orbit coupling a gap in r²SCAN+rVV10 is usually too narrow, unless the bands are inverted, so it needn't be nearer the real one than the gap without."], "caution": "Some of these results are doubtful; see the notes after them.", "structure": {"cell": {"a": 11.213, "b": 4.103, "c": 8.035, "beta": 107.4}, "sites": [["Bi", "4i", 0.1013, 0, 0.3275], ["Se", "4i", 0.351, 0, 0.3911], ["Se", "4i", 0.3903, 0, 0.9299]], "relaxed_in": "r²SCAN+rVV10", "starting_structure": "a calculated one from the Alexandria database"}, "values": {"electron_mass_mₑ": 0.21, "electron_masses_by_direction_mₑ": {"at 5° from the normal to the bc plane": 0.13, "along b": 0.23, "at 5° from c": 0.43}, "electron_mass_within_layers_mₑ": 0.22, "electron_density_of_states_mass_mₑ": 0.34, "effective_density_of_conduction_states_at_300_K_per_cm3": 5e+18, "conduction_bottom_at": "near k = (0.85, 0, −0.34)", "distance_to_the_next_conduction_band_eV": 0.9, "hole_mass_mₑ": 0.48, "hole_masses_by_direction_mₑ": {"along b": 0.31, "at 12° from the normal to the ab plane": 0.47, "at 12° from a": 1.1}, "hole_mass_within_layers_mₑ": 0.38, "hole_density_of_states_mass_mₑ": 1.3, "effective_density_of_valence_states_at_300_K_per_cm3": 3.8e+19, "valence_top_at": "zone-boundary point k = (1, 0, −0.5)", "distance_to_the_next_valence_band_eV": 0.14}, "ground_state": {"method": "r²SCAN+rVV10", "program": "dft", "energy_above_hull_meV_per_atom": 37, "magnetic_order": "none"}, "notes_on_the_results": {"notes": ["Spin–orbit coupling, which is left out, takes much of HSE06's gap, so the real masses may be far from these, and even several times lighter.", "Spin–orbit coupling may invert these bands, which would make these masses false.", "The remaining notes are on the crystal's structure and ground state.", "The crystal's relaxation moved far from the starting structure.", "The crystal's relaxation began in space group P-1 with 6 atoms in the primitive cell, and ended within 0.03 Å of the higher symmetry of space group C2/m.", "Another structure of this formula, one from the Materials Project in space group C2/m too but with its atoms arranged differently, lies 22 meV per atom below the crystal."]}, "run_times": {"this_property": ["r²SCAN+rVV10 single point with band energies, 5 runs (6 atoms, 160 k-points): from 7 s (bands at 272 k-points) to 12 s (bands at 320 k-points) on 16 vCPUs (AMD EPYC), summing to 51 s.", "r²SCAN+rVV10 single point with band energies (6 atoms, 160 k-points, bands at 1 k-point): 13 s on 4 vCPUs (AMD EPYC).", "BoltzTraP2, band interpolation and Boltzmann transport (6 atoms, 3 bands, 696 irreducible k-points): 12 s on 4 vCPUs (Intel Xeon).", "Together these used 15 vCPU-minutes."]}}